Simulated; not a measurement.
{"series": "A free film of polar orthorhombic (Pca2₁) Hf0.5Zr0.5O2 with (001) faces, 3 layers of cations thick, at its crystal's own lattice", "what_changes": "what cancels the polarisation's bound charge", "about": "These values are gathered from the members' own records, and the series may have further members that aren't given here. A pair of members is compared in the methods that have both. The methods disagree on it if two put it in opposite orders, each by more than any stated margin, and it's otherwise too close to tell if one is within that margin. Signs are counted likewise. A percentage is null where the mean size is within the margin. Agreement between methods doesn't show that they're right.", "quantities": [{"quantity": "the film's gap, in eV", "methods_and_checks": [{"for": ["nothing"], "about": "Single points, in VASP unless another code is named, on r²SCAN+rVV10 structures that the learned potential PET-MAD searched, at 0 K with static nuclei. One-shot HSE06 is HSE06's energy and levels on r²SCAN+rVV10's orbitals, without self-consistency. The crystals' ionisation energies in HSE06, one-shot or self-consistent, against 9 from photoemission on oxides and GaN: 7% off on average (our mark is 10%), and 3 are too large in size; the changes between them are 71% off (mark 50%), and 24 of 27 go the right way. This missed our marks. A search with twice the effort, from another seed, found a lower form, by over 0.02 J/m², in 0 of 40 bare films that keep their phase. The largest gain was 0.00 J/m², or 0% of their mean surface energy. The records give the forms so found, but a film with no such start may have missed as much. One-shot gaps are wider than self-consistent ones by 10% in TiO2, 32% in CeO2, and within 5% of them in our other compounds that had both."}, {"for": ["1 × (F⁻ added on the polarisation's positive face and O replaced by F on its negative one)"], "about": "Single points, in VASP unless another code is named, on r²SCAN+rVV10 structures that the learned potential PET-MAD searched, at 0 K with static nuclei. One-shot HSE06 is HSE06's energy and levels on r²SCAN+rVV10's orbitals, without self-consistency. The crystals' ionisation energies in HSE06, one-shot or self-consistent, against 9 from photoemission on oxides and GaN: 7% off on average (our mark is 10%), and 3 are too large in size; the changes between them are 71% off (mark 50%), and 24 of 27 go the right way. This missed our marks. A search with twice the effort, from another seed, found a lower form, by over 0.02 J/m², in 3 of 34 films with an ending or moved ions that keep their phase. The largest gain was 0.09 J/m², or 8% of their mean surface energy. The records give the forms so found, but a film with no such start may have missed as much. One-shot gaps are wider than self-consistent ones by 10% in TiO2, 32% in CeO2, and within 5% of them in our other compounds that had both."}, {"for": ["1 × (OH⁻ added on the polarisation's positive face and H⁺ added on its negative one)"], "about": "Single points, in VASP unless another code is named, on r²SCAN+rVV10 structures that the learned potential PET-MAD searched, at 0 K with static nuclei. One-shot HSE06 is HSE06's energy and levels on r²SCAN+rVV10's orbitals, without self-consistency. The crystals' ionisation energies in HSE06, one-shot or self-consistent, against 9 from photoemission on oxides and GaN: 7% off on average (our mark is 10%), and 3 are too large in size; the changes between them are 71% off (mark 50%), and 24 of 27 go the right way. This missed our marks. A search with twice the effort, from another seed, found a lower form, by over 0.02 J/m², in 3 of 34 films with an ending or moved ions that keep their phase. The largest gain was 0.09 J/m², or 8% of their mean surface energy. The records give the forms so found, but a film with no such start may have missed as much. With hydrogen on the faces, the levels depend on which of several nearly tied arrangements is lowest. In 33 of our first 94 watered films with several forms, those within 0.1 eV of each other differed by over 0.5 eV in the vacuum's step, and by up to 1.9 eV, or 30% of an ionisation energy. One-shot gaps are wider than self-consistent ones by 10% in TiO2, 32% in CeO2, and within 5% of them in our other compounds that had both."}], "members": [{"member": "nothing", "note": "A film that we count as having left this phase is 0.79 J/m² lower in r²SCAN+rVV10. Its faces have over 11 μC/cm² of uncancelled charge. Any faces with which it leaves its phase are passed over, so its faces needn't be those that it has at other thicknesses.", "r²SCAN+rVV10": 2.52, "one-shot HSE06": 3.56, "HSE06": 3.34}, {"member": "1 × (F⁻ added on the polarisation's positive face and O replaced by F on its negative one)", "note": "The bare film that its change counts from is only metastable, 0.79 J/m² over one that has left the phase, in r²SCAN+rVV10.", "r²SCAN+rVV10": 3.53, "one-shot HSE06": 4.78, "HSE06": 4.67}, {"member": "1 × (OH⁻ added on the polarisation's positive face and H⁺ added on its negative one)", "note": "The bare film that its change counts from is only metastable, 0.79 J/m² over one that has left the phase, in r²SCAN+rVV10.", "r²SCAN+rVV10": 3.59, "one-shot HSE06": 4.86, "HSE06": 4.75}], "agreement": {"margin": 0.05, "all methods": {"on_each_member's_sign": {"agree": 3, "disagree": 0}, "on_each_pair's_order": {"agree": 3, "disagree": 0}}, "one-shot HSE06 against r²SCAN+rVV10": {"on_each_member's_sign": {"agree": 3, "disagree": 0}, "on_each_pair's_order": {"agree": 3, "disagree": 0}, "mean_difference": 1.19, "mean_absolute_difference_as_percent_of_the_mean_size": 36.9, "mean_absolute_difference_in_changes_between_members_as_percent_of_their_mean_size": 21.5}, "HSE06 against r²SCAN+rVV10": {"on_each_member's_sign": {"agree": 3, "disagree": 0}, "on_each_pair's_order": {"agree": 3, "disagree": 0}, "mean_difference": 1.04, "mean_absolute_difference_as_percent_of_the_mean_size": 32.4, "mean_absolute_difference_in_changes_between_members_as_percent_of_their_mean_size": 31.8}}}, {"quantity": "the crystal's ionisation energy through the film's faces, as their mean, in eV", "methods_and_checks": [{"for": ["nothing"], "about": "Single points, in VASP unless another code is named, on r²SCAN+rVV10 structures that the learned potential PET-MAD searched, at 0 K with static nuclei. One-shot HSE06 is HSE06's energy and levels on r²SCAN+rVV10's orbitals, without self-consistency. The crystals' ionisation energies in HSE06, one-shot or self-consistent, against 9 from photoemission on oxides and GaN: 7% off on average (our mark is 10%), and 3 are too large in size; the changes between them are 71% off (mark 50%), and 24 of 27 go the right way. This missed our marks. A search with twice the effort, from another seed, found a lower form, by over 0.02 J/m², in 0 of 40 bare films that keep their phase. The largest gain was 0.00 J/m², or 0% of their mean surface energy. The records give the forms so found, but a film with no such start may have missed as much. One-shot gaps are wider than self-consistent ones by 10% in TiO2, 32% in CeO2, and within 5% of them in our other compounds that had both."}, {"for": ["1 × (F⁻ added on the polarisation's positive face and O replaced by F on its negative one)"], "about": "Single points, in VASP unless another code is named, on r²SCAN+rVV10 structures that the learned potential PET-MAD searched, at 0 K with static nuclei. One-shot HSE06 is HSE06's energy and levels on r²SCAN+rVV10's orbitals, without self-consistency. The crystals' ionisation energies in HSE06, one-shot or self-consistent, against 9 from photoemission on oxides and GaN: 7% off on average (our mark is 10%), and 3 are too large in size; the changes between them are 71% off (mark 50%), and 24 of 27 go the right way. This missed our marks. A search with twice the effort, from another seed, found a lower form, by over 0.02 J/m², in 3 of 34 films with an ending or moved ions that keep their phase. The largest gain was 0.09 J/m², or 8% of their mean surface energy. The records give the forms so found, but a film with no such start may have missed as much. One-shot gaps are wider than self-consistent ones by 10% in TiO2, 32% in CeO2, and within 5% of them in our other compounds that had both."}, {"for": ["1 × (OH⁻ added on the polarisation's positive face and H⁺ added on its negative one)"], "about": "Single points, in VASP unless another code is named, on r²SCAN+rVV10 structures that the learned potential PET-MAD searched, at 0 K with static nuclei. One-shot HSE06 is HSE06's energy and levels on r²SCAN+rVV10's orbitals, without self-consistency. The crystals' ionisation energies in HSE06, one-shot or self-consistent, against 9 from photoemission on oxides and GaN: 7% off on average (our mark is 10%), and 3 are too large in size; the changes between them are 71% off (mark 50%), and 24 of 27 go the right way. This missed our marks. A search with twice the effort, from another seed, found a lower form, by over 0.02 J/m², in 3 of 34 films with an ending or moved ions that keep their phase. The largest gain was 0.09 J/m², or 8% of their mean surface energy. The records give the forms so found, but a film with no such start may have missed as much. With hydrogen on the faces, the levels depend on which of several nearly tied arrangements is lowest. In 33 of our first 94 watered films with several forms, those within 0.1 eV of each other differed by over 0.5 eV in the vacuum's step, and by up to 1.9 eV, or 30% of an ionisation energy. One-shot gaps are wider than self-consistent ones by 10% in TiO2, 32% in CeO2, and within 5% of them in our other compounds that had both."}], "members": [{"member": "nothing", "note": "A film that we count as having left this phase is 0.79 J/m² lower in r²SCAN+rVV10. Its faces have over 11 μC/cm² of uncancelled charge. Any faces with which it leaves its phase are passed over, so its faces needn't be those that it has at other thicknesses."}, {"member": "1 × (F⁻ added on the polarisation's positive face and O replaced by F on its negative one)", "note": "The bare film that its change counts from is only metastable, 0.79 J/m² over one that has left the phase, in r²SCAN+rVV10.", "r²SCAN+rVV10": 7.5, "one-shot HSE06": 8.25, "HSE06": 8.23}, {"member": "1 × (OH⁻ added on the polarisation's positive face and H⁺ added on its negative one)", "note": "The bare film that its change counts from is only metastable, 0.79 J/m² over one that has left the phase, in r²SCAN+rVV10.", "r²SCAN+rVV10": 7.1, "one-shot HSE06": 7.85, "HSE06": 7.82}], "agreement": {"margin": 0.05, "all methods": {"on_each_member's_sign": {"agree": 2, "disagree": 0}, "on_each_pair's_order": {"agree": 1, "disagree": 0}}, "one-shot HSE06 against r²SCAN+rVV10": {"on_each_member's_sign": {"agree": 2, "disagree": 0}, "on_each_pair's_order": {"agree": 1, "disagree": 0}, "mean_difference": 0.75, "mean_absolute_difference_as_percent_of_the_mean_size": 10.3, "mean_absolute_difference_in_changes_between_members_as_percent_of_their_mean_size": 0.0}, "HSE06 against r²SCAN+rVV10": {"on_each_member's_sign": {"agree": 2, "disagree": 0}, "on_each_pair's_order": {"agree": 1, "disagree": 0}, "mean_difference": 0.725, "mean_absolute_difference_as_percent_of_the_mean_size": 9.9, "mean_absolute_difference_in_changes_between_members_as_percent_of_their_mean_size": 2.5}}}, {"quantity": "the mean surface stress, in N/m", "methods_and_checks": [{"for": ["nothing"], "about": "Single points, in VASP unless another code is named, on r²SCAN+rVV10 structures that the learned potential PET-MAD searched, at 0 K with static nuclei. One-shot HSE06 is HSE06's energy and levels on r²SCAN+rVV10's orbitals, without self-consistency. It hasn't been checked against measurements. A search with twice the effort, from another seed, found a lower form, by over 0.02 J/m², in 0 of 40 bare films that keep their phase. The largest gain was 0.00 J/m², or 0% of their mean surface energy. The records give the forms so found, but a film with no such start may have missed as much."}, {"for": ["1 × (F⁻ added on the polarisation's positive face and O replaced by F on its negative one)", "1 × (OH⁻ added on the polarisation's positive face and H⁺ added on its negative one)"], "about": "Single points, in VASP unless another code is named, on r²SCAN+rVV10 structures that the learned potential PET-MAD searched, at 0 K with static nuclei. One-shot HSE06 is HSE06's energy and levels on r²SCAN+rVV10's orbitals, without self-consistency. It hasn't been checked against measurements. A search with twice the effort, from another seed, found a lower form, by over 0.02 J/m², in 3 of 34 films with an ending or moved ions that keep their phase. The largest gain was 0.09 J/m², or 8% of their mean surface energy. The records give the forms so found, but a film with no such start may have missed as much."}], "members": [{"member": "nothing", "note": "A film that we count as having left this phase is 0.79 J/m² lower in r²SCAN+rVV10. Its faces have over 11 μC/cm² of uncancelled charge. Any faces with which it leaves its phase are passed over, so its faces needn't be those that it has at other thicknesses."}, {"member": "1 × (F⁻ added on the polarisation's positive face and O replaced by F on its negative one)", "note": "The bare film that its change counts from is only metastable, 0.79 J/m² over one that has left the phase, in r²SCAN+rVV10.", "r²SCAN+rVV10": 0.47}, {"member": "1 × (OH⁻ added on the polarisation's positive face and H⁺ added on its negative one)", "note": "The bare film that its change counts from is only metastable, 0.79 J/m² over one that has left the phase, in r²SCAN+rVV10.", "r²SCAN+rVV10": 0.56}]}, {"quantity": "the vacuum's level beside the polarisation's negative face, over that beside its positive one, in eV", "methods_and_checks": [{"for": ["nothing"], "about": "Single points, in VASP unless another code is named, on r²SCAN+rVV10 structures that the learned potential PET-MAD searched, at 0 K with static nuclei. One-shot HSE06 is HSE06's energy and levels on r²SCAN+rVV10's orbitals, without self-consistency. It hasn't been checked against measurements. A search with twice the effort, from another seed, found a lower form, by over 0.02 J/m², in 0 of 40 bare films that keep their phase. The largest gain was 0.00 J/m², or 0% of their mean surface energy. The records give the forms so found, but a film with no such start may have missed as much."}, {"for": ["1 × (F⁻ added on the polarisation's positive face and O replaced by F on its negative one)"], "about": "Single points, in VASP unless another code is named, on r²SCAN+rVV10 structures that the learned potential PET-MAD searched, at 0 K with static nuclei. One-shot HSE06 is HSE06's energy and levels on r²SCAN+rVV10's orbitals, without self-consistency. It hasn't been checked against measurements. A search with twice the effort, from another seed, found a lower form, by over 0.02 J/m², in 3 of 34 films with an ending or moved ions that keep their phase. The largest gain was 0.09 J/m², or 8% of their mean surface energy. The records give the forms so found, but a film with no such start may have missed as much."}, {"for": ["1 × (OH⁻ added on the polarisation's positive face and H⁺ added on its negative one)"], "about": "Single points, in VASP unless another code is named, on r²SCAN+rVV10 structures that the learned potential PET-MAD searched, at 0 K with static nuclei. One-shot HSE06 is HSE06's energy and levels on r²SCAN+rVV10's orbitals, without self-consistency. It hasn't been checked against measurements. A search with twice the effort, from another seed, found a lower form, by over 0.02 J/m², in 3 of 34 films with an ending or moved ions that keep their phase. The largest gain was 0.09 J/m², or 8% of their mean surface energy. The records give the forms so found, but a film with no such start may have missed as much. With hydrogen on the faces, the levels depend on which of several nearly tied arrangements is lowest. In 33 of our first 94 watered films with several forms, those within 0.1 eV of each other differed by over 0.5 eV in the vacuum's step, and by up to 1.9 eV, or 30% of an ionisation energy."}], "members": [{"member": "nothing", "note": "A film that we count as having left this phase is 0.79 J/m² lower in r²SCAN+rVV10. Its faces have over 11 μC/cm² of uncancelled charge. Any faces with which it leaves its phase are passed over, so its faces needn't be those that it has at other thicknesses.", "r²SCAN+rVV10": 2.39, "r²SCAN": 2.4, "PBEsol": 2.17, "LDA": 2.17}, {"member": "1 × (F⁻ added on the polarisation's positive face and O replaced by F on its negative one)", "note": "The bare film that its change counts from is only metastable, 0.79 J/m² over one that has left the phase, in r²SCAN+rVV10.", "r²SCAN+rVV10": 1.34, "r²SCAN": 1.34, "PBEsol": 1.24, "LDA": 1.24}, {"member": "1 × (OH⁻ added on the polarisation's positive face and H⁺ added on its negative one)", "note": "The bare film that its change counts from is only metastable, 0.79 J/m² over one that has left the phase, in r²SCAN+rVV10.", "r²SCAN+rVV10": 0.29, "r²SCAN": 0.29, "PBEsol": 0.23, "LDA": 0.22}], "agreement": {"margin": 0.05, "all methods": {"on_each_member's_sign": {"agree": 3, "disagree": 0}, "on_each_pair's_order": {"agree": 3, "disagree": 0}}, "r²SCAN against r²SCAN+rVV10": {"on_each_member's_sign": {"agree": 3, "disagree": 0}, "on_each_pair's_order": {"agree": 3, "disagree": 0}, "mean_difference": 0.00333, "mean_absolute_difference_as_percent_of_the_mean_size": 0.2, "mean_absolute_difference_in_changes_between_members_as_percent_of_their_mean_size": 0.5}, "PBEsol against r²SCAN+rVV10": {"on_each_member's_sign": {"agree": 3, "disagree": 0}, "on_each_pair's_order": {"agree": 3, "disagree": 0}, "mean_difference": -0.127, "mean_absolute_difference_as_percent_of_the_mean_size": 9.5, "mean_absolute_difference_in_changes_between_members_as_percent_of_their_mean_size": 7.6}, "LDA against r²SCAN+rVV10": {"on_each_member's_sign": {"agree": 3, "disagree": 0}, "on_each_pair's_order": {"agree": 3, "disagree": 0}, "mean_difference": -0.13, "mean_absolute_difference_as_percent_of_the_mean_size": 9.7, "mean_absolute_difference_in_changes_between_members_as_percent_of_their_mean_size": 7.1}}}, {"quantity": "the polar shift in the film's middle, as a percentage of the crystal's", "methods_and_checks": [{"for": ["nothing"], "about": "Single points, in VASP unless another code is named, on r²SCAN+rVV10 structures that the learned potential PET-MAD searched, at 0 K with static nuclei. One-shot HSE06 is HSE06's energy and levels on r²SCAN+rVV10's orbitals, without self-consistency. It hasn't been checked against measurements. A search with twice the effort, from another seed, found a lower form, by over 0.02 J/m², in 0 of 40 bare films that keep their phase. The largest gain was 0.00 J/m², or 0% of their mean surface energy. The records give the forms so found, but a film with no such start may have missed as much."}, {"for": ["1 × (F⁻ added on the polarisation's positive face and O replaced by F on its negative one)"], "about": "Single points, in VASP unless another code is named, on r²SCAN+rVV10 structures that the learned potential PET-MAD searched, at 0 K with static nuclei. One-shot HSE06 is HSE06's energy and levels on r²SCAN+rVV10's orbitals, without self-consistency. It hasn't been checked against measurements. A search with twice the effort, from another seed, found a lower form, by over 0.02 J/m², in 3 of 34 films with an ending or moved ions that keep their phase. The largest gain was 0.09 J/m², or 8% of their mean surface energy. The records give the forms so found, but a film with no such start may have missed as much."}, {"for": ["1 × (OH⁻ added on the polarisation's positive face and H⁺ added on its negative one)"], "about": "Single points, in VASP unless another code is named, on r²SCAN+rVV10 structures that the learned potential PET-MAD searched, at 0 K with static nuclei. One-shot HSE06 is HSE06's energy and levels on r²SCAN+rVV10's orbitals, without self-consistency. It hasn't been checked against measurements. A search with twice the effort, from another seed, found a lower form, by over 0.02 J/m², in 3 of 34 films with an ending or moved ions that keep their phase. The largest gain was 0.09 J/m², or 8% of their mean surface energy. The records give the forms so found, but a film with no such start may have missed as much. With hydrogen on the faces, the levels depend on which of several nearly tied arrangements is lowest. In 33 of our first 94 watered films with several forms, those within 0.1 eV of each other differed by over 0.5 eV in the vacuum's step, and by up to 1.9 eV, or 30% of an ionisation energy."}], "members": [{"member": "nothing", "note": "A film that we count as having left this phase is 0.79 J/m² lower in r²SCAN+rVV10. Its faces have over 11 μC/cm² of uncancelled charge. Any faces with which it leaves its phase are passed over, so its faces needn't be those that it has at other thicknesses.", "r²SCAN+rVV10": 45.0}, {"member": "1 × (F⁻ added on the polarisation's positive face and O replaced by F on its negative one)", "note": "The bare film that its change counts from is only metastable, 0.79 J/m² over one that has left the phase, in r²SCAN+rVV10.", "r²SCAN+rVV10": 118.0}, {"member": "1 × (OH⁻ added on the polarisation's positive face and H⁺ added on its negative one)", "note": "The bare film that its change counts from is only metastable, 0.79 J/m² over one that has left the phase, in r²SCAN+rVV10.", "r²SCAN+rVV10": 114.0}]}]}